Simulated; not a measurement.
{"formula": "Rb3AgMn2Br8", "space_group": "P-3m1", "property": "magnetic ground state among collinear orders", "method": {"name": "r²SCAN+U+rVV10 (U = 1.7 eV on Mn)", "program": "dft", "known_error": "On oxides and halides with a U in our tests, it told rightly whether a magnet has a net moment or is an antiferromagnet in 158 of 184, missed measured ordered moments by 0.3 μB on average, and gave an order to 10 of 11 that really have none. Its competing phases and elements may have used any of our builds. Put on one zero, their energies agreed within 0.13 meV per atom in nine of ten, but about one magnetic run in fifty ended in another state."}, "notes": ["The moments are spins alone, and a site's is that within a sphere whose radius is about 0.4 of its atom's shortest bond.", "In our tests on five chlorides and bromides, the gap in r²SCAN with a U was up to 1.5 eV too narrow."], "caution": "Some of these results are doubtful; see the notes after them.", "values": {"magnetic_order": "antiferromagnetic", "kind_of_order_is_decided_in_this_method": true, "net_moment_μB_per_formula_unit": 0.0, "site_moments_μB": {"Mn": [4.36, -4.36]}, "list_of_orders": [{"order": "the ground state's order (spins opposed in 2/3 of the Mn–Mn pairs at 5.76 Å and 2/3 at 7.36 Å)", "energy_meV_per_magnetic_atom": -2.7}, {"order": "spins opposed in 1/3 of the Mn–Mn pairs at 5.76 Å and 2/3 at 7.36 Å", "energy_meV_per_magnetic_atom": -2.6}, {"order": "spins opposed in 2/3 of the Mn–Mn pairs at 5.76 Å and 1/3 at 7.36 Å", "energy_meV_per_magnetic_atom": -2.1}, {"order": "spins opposed in 1/3 of the Mn–Mn pairs at 5.76 Å and 1/3 at 7.36 Å", "energy_meV_per_magnetic_atom": -1.9}, {"order": "spins opposed in all of the Mn–Mn pairs at 5.76 Å and all at 7.36 Å", "energy_meV_per_magnetic_atom": -1.9}, {"order": "parallel spins", "energy_meV_per_magnetic_atom": 0}]}, "structure": {"cell": {"a": 7.588, "c": 9.651}, "sites": [["Rb", "1a", 0, 0, 0], ["Rb", "2d", "1/3", "2/3", 0.3959], ["Ag", "1b", 0, 0, 0.5], ["Mn", "2d", "1/3", "2/3", 0.8063], ["Br", "2d", "1/3", "2/3", 0.0587], ["Br", "6i", 0.1629, 0.8371, 0.6887]], "relaxed_in": "r²SCAN+U+rVV10 (U = 1.7 eV on Mn)", "starting_structure": "a calculated one from the Alexandria database"}, "ground_state": {"method": "r²SCAN+U+rVV10", "program": "dft", "energy_above_hull_meV_per_atom": 64}, "notes_on_the_results": {"notes": ["By their coarse meshes of k-points, the list's energies can be several meV off.", "Spins are opposed in 2/3 of the Mn–Mn pairs at 5.76 Å and in 2/3 at 7.36 Å. The spins form alternating (102) layers, 3.9 Å apart.", "This is the lowest state found from eight collinear starts. The list's distances and energies, per Mn, are from rougher runs with fewer k-points, on the structure relaxed from parallel spins. With the full k-points, and relaxed only where that promised a gain, this state lies 2.7 meV per Mn below parallel spins. Relaxing this order promised next to no gain, so its structure is the one to which the parallel start relaxed. The list leaves out further states, from −1.6 up."]}}